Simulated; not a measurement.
{"formula": "Ag6(BO4)(SO4)", "space_group": "I4_1/amd", "property": "optical response and colour of a metal", "method": {"name": "r²SCAN", "program": "dft", "known_error": "In our tests on 21 metals, its reflectance near 633 nm missed the measured one by 4 percentage points in the median, but by 19 to 28 in copper, TiN and AuAl₂, and in an earlier test by 38 in VN."}, "notes": ["The spectrum is that of independent particles, without local fields or spin–orbit coupling. The free electrons' damping isn't calculated, but taken as 0.1 eV. The transitions between bands are smeared by 0.1 eV, and their lifetimes, which would smooth peaks and dips, are left out.", "A reflectance is a flat surface's at normal incidence, and the colour is that of its mirror reflection in daylight. They and ε are means over polarisations. The film is free-standing and has that mean ε, and the sunlight is AM1.5G. The sphere is far smaller than the wavelength, and a value for a range is a mean over photon energy.", "r²SCAN puts the filled d bands of Ag too high, so any transitions from them begin too low, in a true metal by some tenths of an eV."], "caution": "Some of these results are doubtful; see the notes after them.", "structure": {"origin_choice": 2, "cell": {"a": 6.911, "c": 16.885}, "sites": [["Ag", "8e", 0, 0.25, 0.1143], ["Ag", "16f", 0.1954, 0, 0], ["B", "4a", 0, 0.75, 0.125], ["S", "4b", 0, 0.25, 0.375], ["O", "16h", 0, 0.0717, 0.8255], ["O", "16h", 0, 0.0752, 0.4258]], "relaxed_in": "r²SCAN", "starting_structure": "a guess, made by putting other elements into another crystal's structure, and relaxing or resizing it with learned potentials"}, "values": {"unscreened_plasma_energy_of_free_electrons_eV": null, "polarisation_of_plasmon_and_onset": "none, as they are those of the mean ε", "lowest_plasmon_eV": null, "interband_onset_eV": null, "reflectance_percent": {"450 nm": 20, "550 nm": 16, "633 nm": 15, "650 nm": 15}, "permittivity_at_633_nm": {"ε1": 4.6, "ε2": 1.5}, "interband_ε2": {"0.5 eV": 5.1, "0.75 eV": 6.9, "1 eV": 2.9, "1.25 eV": 1.1, "1.5 eV": 1.9, "2 eV": 1.4, "3 eV": 2.9, "5 eV": 2.4}, "colour_CIELAB": {"L*": 48, "a*": -1, "b*": -7, "C*": 7}, "sunlight_absorbed_by_an_opaque_piece_percent": 81, "daylight_through_a_10_nm_film_percent": 82, "width_of_hyperbolic_range_eV": 0.23, "absorption_of_a_small_sphere_in_water_um2_per_um3": {"400 to 700 nm": 6.6, "700 to 1350 nm": 4.5}, "mean_interband_ε2_from_800_to_2500_nm": 3.2}, "ground_state": {"method": "r²SCAN", "program": "dft", "energy_above_hull_meV_per_atom": 0, "magnetic_order": "none"}, "notes_on_the_results": {"notes": ["In this method it is a semimetal, whose few free carriers depend on how the Fermi level is smeared. Their plasma energy comes out about 0.8 eV (0.6 across c and 1.0 along c), which is too rough to count as a value, and the plasmon gets none either.", "Up to 8 eV, the mean ε₂ of the transitions between bands has local peaks of 7.5 at 0.8 eV, 2.1 at 1.6 eV and 4.0 at 4.0 eV. It is already over 1 at 0.3 eV, the lowest energy that is looked at, so no onset is given.", "Between 0.5 and 5 eV, a small sphere of it in water absorbs with its most prominent peak at 0.71 eV, where its cross-section for each volume is 20 μm² per μm³ and ε is −3.3 + 1.3i for the polarisation that absorbs most. The sphere's plasmon needs ε₁ near −3.5 and a small ε₂.", "From 0.51 eV to 0.74 eV the crystal is hyperbolic: ε₁ is negative for one polarisation and positive for another, and in both larger in size than ε₂. The loss matters least at 0.66 eV, where ε is 12 + 4.7i across c and −5.2 + 2.1i along c. Its lower end is set by the negative ε₁, and just beyond it ε is −12 + 12i along c. Its upper end is set by the positive ε₁, and just beyond it ε is 9.9 + 10i across c.", "The remaining notes are on the crystal's structure and ground state.", "By the formula's charges, there are holes on its Ag or its anions, which r²SCAN may spread too far. So the real crystal may have moments or a gap, as most other salts with such holes do in our calculations."]}, "run_times": {"this_property": ["r²SCAN single point with independent-particle optics (32 atoms, 147 k-points, 300 bands, k·p interpolation between the k-points): 36 s on 16 vCPUs (AMD EPYC)."]}}